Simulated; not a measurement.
{"formula": "Tb2Ti2O5S2", "space_group": "I4/mmm", "property": "point defect", "of": {"defect": "S on O's site", "site": ["O", "2a", 0, 0, 0]}, "method": {"name": "HSE06 supercell at one k-point, with the atoms held where r²SCAN left them after a search in PBEsol, and corrected for its size", "program": "VASP 6.6.1, with our DFT code for the band gap and the permittivities, and pydefect 0.10.1 for the correction"}, "notes": ["An electron that might trap itself beside it wasn't sought. Only the nearest neighbours are listed, so longer bonds may be left out.", "The remaining notes are on the crystal's structure and ground state.", "Tb is calculated as trivalent, with its 4f electrons held in the core, so their moment and levels are left out. Its PAW file is pslibrary's, regenerated with an added f projector that was set by agreement with VASP.", "Tb's filled 4f level can really lie above the anions' bands, and narrow the gap greatly."], "values": {"host_band_gap_eV": 1.89, "stable_charges": [0], "transition_levels": []}, "structure": {"cell": {"a": 3.778, "c": 22.951}, "sites": [["Tb", "4e", 0, 0, 0.3339], ["Ti", "4e", 0, 0, 0.0783], ["O", "2a", 0, 0, 0], ["O", "8g", 0, 0.5, 0.099], ["S", "4e", 0, 0, 0.2046]], "relaxed_in": "r²SCAN", "starting_structure": "a measured one from the Crystallography Open Database"}, "ground_state": {"method": "r²SCAN", "program": "our DFT code", "energy_above_hull_meV_per_atom": 0, "magnetic_order_without_4f_moments": "none"}, "notes_on_the_results": {"notes": ["Charges from +2 to −2 were calculated, in a supercell of 99 atoms whose images lie 11.3 Å apart. There, at one mean-value k-point, away from Γ, VASP relaxed 15 defect structures with PBEsol, and then, with r²SCAN, the best at each charge that the defect held. A relaxation stops, often at its first step in the second functional, once it is predicted to gain under 4 meV more in the first or 8 meV in the second, and that gain is counted. One that runs out of steps may have up to 50 meV left. The size correction (after Kumagai and Oba) uses a static permittivity of 24 to 42 by axis. Of two sites it is on the one that is lowest at a charge of 0, by 0.55 eV in PBEsol. Its other charges were started only there, and on another site its levels may differ.", "VASP then ran HSE06 on one of the defect's structures and on the perfect cell, with the atoms held. Those are the states that were stable in r²SCAN or might become so, and the hybrid hasn't tested any other charge. The valence-band top is the perfect cell's highest level, moved by r²SCAN's step from its k-point to the true top, and the gap of 1.9 eV is HSE06's by our DFT code. The 4f electrons of Tb are held in the core, so any band edge, level or trapping that they would bring is left out.", "The defect is neutral at every Fermi level, with no level found in the gap. No positive state was found to be stable in the gap. No negative state was found to be stable in the gap.", "Counting from the valence-band top, the study from r²SCAN's energies, in the same gap, has no level in the gap.", "At a charge of 0, it has 2 Ti at 2.15 Å, where O had 2 Ti at 1.80 Å.", "The remaining notes are on the crystal's structure and ground state.", "At its size, the gap in r²SCAN is typically 20 to 40% too narrow, by our tests, and can be under half the real one."], "on_the_method": {"known_error": "This sort of defect wasn't checked systematically, but donors' levels deeper than 0.1 eV were 0.3 eV from measured ones on average, and anion vacancies' 0.5 eV."}}, "run_times": {"this_property": ["Our DFT code, r²SCAN single point (11 atoms, 72 k-points): 11 s on 4 vCPUs (AMD EPYC).", "Our DFT code, HSE06 single point with band energies (11 atoms, 147 k-points, bands at 1 k-point): 84 s on 16 vCPUs (AMD EPYC).", "Our DFT code, r²SCAN single point with band energies (11 atoms, 144 k-points, bands at 4 k-points): 11 s on 4 vCPUs (AMD EPYC).", "Our DFT code, r²SCAN DFPT Γ-point phonons, permittivity and Born charges with their ground state (11 atoms, 128 k-points, 512-point k-mesh for the field's response in a reduced basis, 1,536-point k-mesh for the sum of the electric susceptibility): 8.1 min on 16 vCPUs (AMD EPYC).", "pydefect, finite-size charge corrections, 14 runs: 2 to 7 s each on 4 vCPUs, summing to 36 s.", "Its runs, timed or not, include those on the perfect crystal, and the semilocal search for the defect's structures."]}}